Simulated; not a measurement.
{"material": "BeCu on 6H-SiC(0001)", "family": "contacts to silicon carbide", "design": {"semiconductor": "6H-SiC", "face": "(0001)", "contact": "BeCu"}, "name": "BeCu on 6H-SiC(0001)", "semiconductor": "6H-SiC", "semiconductor_face": "(0001)", "contact": "BeCu", "contact_structure": "relaxed from COD 9008807", "contact_space_group": "Pm-3m", "spin": "none, so any magnetic order is left out", "terminating_element": null, "segregated_element": null, "method": "Periodic cells of alternating semiconductor and contact, each with two interfaces and its own orientation of the contact, which takes the strain. The learned potential PET-MAD chose each cell's endings and arrangement. Our DFT code then relaxed all but the semiconductor's middle in r²SCAN (PAW, 480 eV). A barrier joins r²SCAN's Fermi level to the bulk's HSE06 band edges through the electrostatic potential in that middle, with spin–orbit coupling in the valence edge. It is the named face's, and the interface energy is the mean of that face's and the opposite one's. The interface energy is against the bulk semiconductor and the strained contact, whose strain energy is the learned potential's, at the chemical potentials given, which are in the middle of any range that is left free, and against the pure element for any added atoms. That with no reservoir has each cell at the potentials that favour it least, of those that the two crystals allow. A relaxation has settled once its forces are under 0.12 eV/Å and the next step promises under 0.03 eV, or once they are under 0.35 eV/Å and two steps have gained under 0.03 eV.", "check_against_measurements": {"summary": "This method failed its comparison with measurements on such contacts. Against 8 published barriers of cleanly laid or reacted contacts on bare 6H-SiC, it was 0.39 eV off (root mean square), and 0.18 eV too high on average. Seven more, on oxygen-covered 3C-SiC, were 0.71 eV too low. Over all 15, the difference between two contacts was 0.51 eV off, which is worse than the 0.41 eV of predicting none, and had the right sign in only 12 of 23 pairs that differ by 0.2 eV or more. Most compounds, and interface energies, are unchecked. The calculated gaps are 0.11 to 0.14 eV under the measured ones in Hara's thesis (Kyoto University). So these values are this method's, and aren't known to be a real contact's.", "properties": {}}, "notes": ["on this polar face the barrier is rough, as the potential's slope in the semiconductor's middle is followed in a straight line to the face", "every interface is clean and at 0 K; the search lets the outer 3 to 4 Å of each crystal mix, which for a reactive metal can take up most or all of the contact, as that may be only 11 Å thick", "the search is short and can miss the lowest arrangement, and the barriers have no image lowering or band bending", "the k-mesh is shifted to leave out the zone's centre, so states at a band's very edge aren't sampled; a negative barrier means that the Fermi level lies in the band, and its size is rough", "VASP supplied the band edges' small steps from the k-mesh to the true extrema, and the spin–orbit shift", "the search could add or remove outer atoms, so the element that meets the contact needn't be the one that usually ends this face"], "electron_barrier_eV": 1.12, "hole_barrier_eV": 1.78, "hse06_band_gap_eV": 2.91, "interface_energy_J_per_m2": 2.05, "interface_energy_with_no_reservoir_J_per_m2": 2.09, "values_are": "means over the cells", "cells_without_a_result": 0, "barrier_standard_error_eV": 0.16, "barrier_standard_error_is": "from these cells' scatter", "chemical_potentials_against_the_elements_eV": {"Si": -0.36, "C": -0.36, "Be": -0.11, "Cu": -0.11}, "cells": [{"contact_face": "(100)", "contact_strains_percent": [-0.3, -4.1], "area_angstrom2": 41.0, "formula": "C45Be26Cu24Si45", "electron_barrier_eV": 0.72, "hole_barrier_eV": 2.19, "interface_energy_J_per_m2": 1.94, "rough_electron_barrier_at_the_opposite_face_eV": 1.95, "k_mesh": [6, 4, 1], "largest_force_eV_per_angstrom": 0.065, "relaxation_settled": true, "thickest_mixed_layer_angstrom": 0.0, "contact_atoms": 50, "contact_atoms_over_3.6_angstrom_from_the_semiconductors": 30, "structure_from_the_learned_potential": {"lattice_angstrom": [[0.0, 5.329, 0.0], [-7.692, -2.664, 0.0], [-0.258, 2.042, 34.571]], "species": ["Be", "Be", "Be", "Be", "Be", "Be", "Cu", "Cu", "Cu", "Cu", "Cu", "Cu", "Be", "Be", "Be", "Be", "Be", "Be", "C", "C", "C", "C", "C", "Si", "Si", "Si", "Si", "Si", "C", "C", "C", "C", "C", "Si", "Si", "Si", "Si", "Si", "C", "C", "C", "C", "C", "Si", "Si", "Si", "Si", "Si", "C", "C", "C", "C", "C", "Si", "Si", "Si", "Si", "Si", "C", "C", "C", "C", "C", "Si", "Si", "Si", "Si", "Si", "C", "C", "C", "C", "C", "Si", "Si", "Si", "Si", "Si", "C", "C", "C", "C", "C", "Si", "Si", "Si", "Si", "Si", "C", "C", "C", "C", "C", "Si", "Si", "Si", "Si", "Si", "C", "C", "C", "C", "C", "Si", "Si", "Si", "Si", "Si", "Be", "Be", "Cu", "Cu", "Cu", "Cu", "Cu", "Cu", "Be", "Be", "Be", "Be", "Be", "Be", "Cu", "Cu", "Cu", "Cu", "Cu", "Cu", "Be", "Be", "Be", "Be", "Be", "Be", "Cu", "Cu", "Cu", "Cu", "Cu", "Cu"], "cartesian_positions_angstrom": [[-6.152, -1.837, -14.954], [-3.6, 3.499, -14.91], [-1.02, 0.833, -14.908], [-6.15, 0.841, -14.883], [-1.023, 3.504, -14.871], [-3.594, 0.837, -14.875], [-7.42, -0.533, -13.518], [-4.889, -0.532, -13.519], [-2.306, -0.49, -13.515], [-2.312, 2.174, -13.518], [-7.418, 2.203, -13.508], [-4.889, 2.202, -13.508], [-3.422, 3.511, -12.081], [-1.196, 0.848, -12.082], [-0.799, 3.476, -12.065], [-3.818, 0.811, -12.065], [-6.157, -1.816, -12.073], [-6.156, 0.773, -11.888], [-4.649, 0.883, -10.449], [-7.659, 0.883, -10.448], [-1.536, 0.901, -10.368], [-3.08, 3.565, -10.369], [-6.154, -1.761, -10.339], [-1.539, 4.461, -9.793], [-3.079, 1.797, -9.794], [-7.69, -0.886, -9.77], [-4.619, -0.886, -9.77], [-6.155, 1.82, -9.75], [-3.087, 1.77, -7.882], [-1.53, 4.435, -7.882], [-6.154, 1.77, -7.864], [-0.002, 1.78, -7.863], [-4.614, -0.884, -7.863], [-3.074, -0.003, -7.248], [-1.543, 2.662, -7.249], [-0.003, 0.001, -7.242], [-4.613, 2.666, -7.242], [-6.154, -0.004, -7.235], [-6.154, -0.0, -5.339], [-3.075, -0.0, -5.346], [-4.616, 2.664, -5.343], [-0.001, -0.0, -5.343], [-1.542, 2.664, -5.346], [-0.002, 1.776, -4.723], [-4.614, -0.888, -4.723], [-6.154, 1.777, -4.722], [-1.539, 4.44, -4.724], [-3.077, 1.775, -4.724], [0.0, 1.776, -2.831], [-4.615, -0.888, -2.831], [-6.153, 1.776, -2.831], [-1.538, 4.441, -2.831], [-3.077, 1.776, -2.831], [-1.538, 0.888, -2.204], [-6.153, -1.776, -2.204], [0.0, 3.553, -2.204], [-3.077, 3.553, -2.204], [-4.615, 0.888, -2.204], [-1.538, 0.888, -0.317], [-6.153, -1.776, -0.317], [0.0, 3.553, -0.317], [-3.077, 3.553, -0.317], [-4.615, 0.888, -0.317], [-6.153, 0.0, 0.314], [-3.077, 0.0, 0.314], [-4.615, 2.664, 0.314], [0.0, 0.0, 0.314], [-1.538, 2.664, 0.314], [-6.153, 0.0, 2.206], [-3.077, 0.0, 2.206], [-4.615, 2.664, 2.206], [0.0, 0.0, 2.206], [-1.538, 2.664, 2.206], [-1.538, 0.888, 2.831], [-6.153, -1.776, 2.831], [0.0, 3.553, 2.831], [-3.077, 3.553, 2.831], [-4.615, 0.888, 2.831], [-1.537, 0.889, 4.727], [-6.154, -1.775, 4.727], [-0.0, 3.555, 4.725], [-3.079, 3.552, 4.725], [-4.613, 0.887, 4.725], [0.0, 1.781, 5.346], [-4.616, -0.888, 5.348], [-6.149, 1.775, 5.342], [-1.543, 4.439, 5.343], [-3.076, 1.776, 5.347], [-6.145, 1.774, 7.238], [-1.548, 4.439, 7.239], [-4.617, -0.885, 7.248], [-3.076, 1.78, 7.248], [-7.692, -0.881, 7.249], [-7.692, 2.654, 7.824], [-1.546, 2.669, 7.872], [-6.146, 0.005, 7.871], [-4.61, 2.67, 7.872], [-3.082, 0.006, 7.873], [-7.693, 2.635, 9.712], [-4.608, 2.667, 9.777], [-3.088, 0.003, 9.778], [-1.554, 2.664, 9.781], [-6.144, 0.0, 9.78], [-7.694, -0.958, 10.287], [-6.154, 1.833, 10.404], [-1.54, 4.497, 10.404], [-4.576, -0.918, 10.476], [-3.12, 1.746, 10.478], [-6.319, 0.075, 11.678], [-1.374, 2.738, 11.68], [-7.692, 1.6, 12.747], [-7.692, -1.195, 12.773], [-5.167, 1.611, 12.79], [-2.527, 4.276, 12.791], [-5.001, -1.145, 12.837], [-2.692, 1.519, 12.838], [-1.29, 2.844, 14.142], [-6.404, 0.178, 14.142], [-6.412, 2.906, 14.215], [-1.282, 0.242, 14.215], [-3.841, 2.882, 14.248], [-3.854, 0.216, 14.249], [-2.562, 1.555, 15.564], [-5.154, 1.536, 15.568], [-7.693, 1.523, 15.532], [-2.539, 4.202, 15.568], [-5.131, -1.109, 15.568], [-7.692, -1.097, 15.564], [-1.276, 0.211, 16.918], [-3.842, 0.214, 16.923], [-6.418, 0.215, 16.951], [-1.277, 2.879, 16.947], [-3.844, 2.876, 16.918], [-6.425, 2.874, 16.917], [-2.567, 1.544, 18.32], [-5.127, 1.556, 18.316], [-7.697, 1.557, 18.324], [-2.565, 4.212, 18.325], [-5.123, -1.13, 18.303], [-7.698, -1.132, 18.316]]}, "structure_relaxed_in_r2scan": {"lattice_angstrom": [[0.0, 5.329, 0.0], [-7.692, -2.664, 0.0], [-0.29, 2.058, 34.678]], "species": ["Be", "Be", "Be", "Be", "Be", "Be", "Cu", "Cu", "Cu", "Cu", "Cu", "Cu", "Be", "Be", "Be", "Be", "Be", "Be", "C", "C", "C", "C", "C", "Si", "Si", "Si", "Si", "Si", "C", "C", "C", "C", "C", "Si", "Si", "Si", "Si", "Si", "C", "C", "C", "C", "C", "Si", "Si", "Si", "Si", "Si", "C", "C", "C", "C", "C", "Si", "Si", "Si", "Si", "Si", "C", "C", "C", "C", "C", "Si", "Si", "Si", "Si", "Si", "C", "C", "C", "C", "C", "Si", "Si", "Si", "Si", "Si", "C", "C", "C", "C", "C", "Si", "Si", "Si", "Si", "Si", "C", "C", "C", "C", "C", "Si", "Si", "Si", "Si", "Si", "C", "C", "C", "C", "C", "Si", "Si", "Si", "Si", "Si", "Be", "Be", "Cu", "Cu", "Cu", "Cu", "Cu", "Cu", "Be", "Be", "Be", "Be", "Be", "Be", "Cu", "Cu", "Cu", "Cu", "Cu", "Cu", "Be", "Be", "Be", "Be", "Be", "Be", "Cu", "Cu", "Cu", "Cu", "Cu", "Cu"], "cartesian_positions_angstrom": [[-6.135, -1.84, -14.942], [-3.577, 3.503, -14.914], [-1.018, 0.818, -14.895], [-6.129, 0.83, -14.864], [-1.002, 3.502, -14.867], [-3.584, 0.816, -14.864], [-7.414, -0.541, -13.524], [-4.874, -0.545, -13.52], [-2.29, -0.504, -13.515], [-2.304, 2.168, -13.526], [-7.402, 2.198, -13.513], [-4.867, 2.199, -13.51], [-3.424, 3.503, -12.064], [-1.175, 0.847, -12.067], [-0.805, 3.478, -12.051], [-3.787, 0.801, -12.035], [-6.149, -1.825, -12.058], [-6.145, 0.743, -11.822], [-4.658, 0.888, -10.453], [-7.662, 0.888, -10.453], [-1.544, 0.909, -10.368], [-3.09, 3.574, -10.361], [-6.163, -1.751, -10.336], [-1.548, 4.47, -9.788], [-3.082, 1.808, -9.784], [-7.697, -0.883, -9.759], [-4.627, -0.885, -9.756], [-6.161, 1.835, -9.739], [-3.092, 1.773, -7.88], [-1.532, 4.438, -7.882], [-6.158, 1.773, -7.862], [-0.006, 1.786, -7.859], [-4.62, -0.878, -7.858], [-3.077, 0.0, -7.249], [-1.546, 2.666, -7.249], [-0.006, 0.006, -7.242], [-4.617, 2.67, -7.242], [-6.158, -0.0, -7.234], [-6.156, 0.002, -5.337], [-3.076, 0.001, -5.346], [-4.618, 2.666, -5.343], [-0.002, 0.001, -5.343], [-1.545, 2.666, -5.346], [-0.004, 1.778, -4.725], [-4.616, -0.886, -4.725], [-6.156, 1.778, -4.723], [-1.541, 4.441, -4.725], [-3.079, 1.777, -4.725], [0.0, 1.776, -2.831], [-4.615, -0.888, -2.831], [-6.153, 1.776, -2.831], [-1.538, 4.441, -2.831], [-3.077, 1.776, -2.831], [-1.538, 0.888, -2.204], [-6.153, -1.776, -2.204], [0.0, 3.553, -2.204], [-3.077, 3.553, -2.204], [-4.615, 0.888, -2.204], [-1.538, 0.888, -0.317], [-6.153, -1.776, -0.317], [0.0, 3.553, -0.317], [-3.077, 3.553, -0.317], [-4.615, 0.888, -0.317], [-6.153, 0.0, 0.314], [-3.077, 0.0, 0.314], [-4.615, 2.664, 0.314], [0.0, 0.0, 0.314], [-1.538, 2.664, 0.314], [-6.153, 0.0, 2.206], [-3.077, 0.0, 2.206], [-4.615, 2.664, 2.206], [0.0, 0.0, 2.206], [-1.538, 2.664, 2.206], [-1.538, 0.888, 2.831], [-6.153, -1.776, 2.831], [0.0, 3.553, 2.831], [-3.077, 3.553, 2.831], [-4.615, 0.888, 2.831], [-1.537, 0.887, 4.723], [-6.151, -1.778, 4.723], [0.002, 3.552, 4.723], [-3.076, 3.551, 4.722], [-4.611, 0.886, 4.721], [0.002, 1.776, 5.341], [-4.613, -0.889, 5.344], [-6.148, 1.774, 5.34], [-1.539, 4.438, 5.34], [-3.074, 1.775, 5.344], [-6.144, 1.772, 7.231], [-1.54, 4.436, 7.231], [-4.612, -0.89, 7.236], [-3.072, 1.774, 7.237], [-7.688, -0.889, 7.237], [-7.688, 2.652, 7.832], [-1.539, 2.664, 7.863], [-6.144, -0.001, 7.862], [-4.605, 2.664, 7.868], [-3.078, -0.002, 7.868], [-7.684, 2.63, 9.727], [-4.596, 2.655, 9.763], [-3.079, -0.011, 9.765], [-1.539, 2.656, 9.757], [-6.138, -0.009, 9.757], [-7.684, -0.956, 10.294], [-6.131, 1.814, 10.409], [-1.542, 4.477, 10.409], [-4.571, -0.933, 10.483], [-3.106, 1.731, 10.483], [-6.282, 0.062, 11.677], [-1.397, 2.719, 11.676], [-7.7, 1.596, 12.766], [-7.683, -1.177, 12.755], [-5.195, 1.614, 12.796], [-2.51, 4.272, 12.798], [-4.979, -1.136, 12.816], [-2.714, 1.527, 12.806], [-1.298, 2.8, 14.148], [-6.399, 0.15, 14.152], [-6.412, 2.951, 14.223], [-1.29, 0.305, 14.208], [-3.859, 2.876, 14.246], [-3.849, 0.241, 14.231], [-2.579, 1.565, 15.584], [-5.168, 1.535, 15.567], [-7.706, 1.526, 15.499], [-2.542, 4.206, 15.556], [-5.118, -1.092, 15.582], [-7.693, -1.084, 15.595], [-1.279, 0.222, 16.942], [-3.844, 0.222, 16.962], [-6.431, 0.225, 16.98], [-1.287, 2.883, 16.978], [-3.863, 2.878, 16.958], [-6.433, 2.882, 16.942], [-2.58, 1.55, 18.409], [-5.148, 1.559, 18.403], [-7.712, 1.561, 18.419], [-2.572, 4.219, 18.42], [-5.133, -1.12, 18.406], [-7.706, -1.123, 18.415]]}}, {"contact_face": "(100)", "contact_strains_percent": [0.7, -0.3], "area_angstrom2": 57.4, "formula": "C63Be39Cu40Si64", "electron_barrier_eV": 1.06, "hole_barrier_eV": 1.85, "interface_energy_J_per_m2": 1.98, "rough_electron_barrier_at_the_opposite_face_eV": 1.92, "k_mesh": [6, 4, 1], "largest_force_eV_per_angstrom": 0.076, "relaxation_settled": true, "thickest_mixed_layer_angstrom": 0.3, "contact_atoms": 79, "contact_atoms_over_3.6_angstrom_from_the_semiconductors": 50, "structure_from_the_learned_potential": {"lattice_angstrom": [[0.0, 5.329, 0.0], [-10.768, -2.664, 0.0], [1.428, 0.596, 36.653]], "species": ["Be", "Be", "Be", "Be", "Be", "Be", "Be", "Be", "Cu", "Cu", "Cu", "Cu", "Cu", "Cu", "Cu", "Cu", "Si", "Be", "Be", "Be", "Be", "Be", "Be", "Be", "C", "C", "C", "C", "C", "C", "C", "Si", "Si", "Si", "Si", "Si", "Si", "Si", "C", "C", "C", "C", "C", "C", "C", "Si", "Si", "Si", "Si", "Si", "Si", "Si", "C", "C", "C", "C", "C", "C", "C", "Si", "Si", "Si", "Si", "Si", "Si", "Si", "C", "C", "C", "C", "C", "C", "C", "Si", "Si", "Si", "Si", "Si", "Si", "Si", "C", "C", "C", "C", "C", "C", "C", "Si", "Si", "Si", "Si", "Si", "Si", "Si", "C", "C", "C", "C", "C", "C", "C", "Si", "Si", "Si", "Si", "Si", "Si", "Si", "C", "C", "C", "C", "C", "C", "C", "Si", "Si", "Si", "Si", "Si", "Si", "Si", "C", "C", "C", "C", "C", "C", "C", "Si", "Si", "Si", "Si", "Si", "Si", "Si", "C", "C", "C", "C", "C", "C", "C", "Si", "Si", "Si", "Si", "Si", "Si", "Si", "Cu", "Cu", "Cu", "Cu", "Cu", "Cu", "Cu", "Cu", "Be", "Be", "Be", "Be", "Be", "Be", "Be", "Be", "Cu", "Cu", "Cu", "Cu", "Cu", "Cu", "Cu", "Cu", "Be", "Be", "Be", "Be", "Be", "Be", "Be", "Be", "Cu", "Cu", "Cu", "Cu", "Cu", "Cu", "Cu", "Cu", "Be", "Be", "Be", "Be", "Be", "Be", "Be", "Be", "Cu", "Cu", "Cu", "Cu", "Cu", "Cu", "Cu", "Cu"], "cartesian_positions_angstrom": [[-0.034, 3.495, -14.918], [-2.73, 3.504, -14.904], [-8.141, 0.838, -14.879], [-5.466, 3.507, -14.85], [-10.79, -1.815, -14.862], [-5.465, 0.845, -14.834], [-8.142, -1.82, -14.835], [-2.732, 0.847, -14.838], [-1.312, 4.83, -13.528], [-9.48, 2.132, -13.524], [-4.13, -0.48, -13.524], [-4.128, 2.176, -13.515], [-6.82, 2.17, -13.513], [-9.479, -0.455, -13.508], [-6.824, -0.476, -13.509], [-1.32, 2.182, -13.505], [-2.8, 3.519, -12.193], [-8.004, 0.855, -12.096], [-5.694, 3.506, -12.103], [-0.039, 3.519, -12.094], [-8.392, -1.857, -12.074], [-2.415, 0.807, -12.065], [-5.21, 0.829, -12.057], [-10.762, -1.886, -11.916], [-9.265, -1.782, -10.466], [-1.52, 0.876, -10.452], [-6.14, 3.557, -10.395], [-4.629, 0.892, -10.39], [-7.71, 0.905, -10.375], [-10.771, 0.906, -10.349], [-3.048, 3.561, -10.33], [-7.69, -0.865, -9.814], [-9.237, 1.779, -9.778], [-6.171, 1.79, -9.784], [-3.085, 1.769, -9.778], [-4.625, -0.871, -9.775], [-0.003, 1.82, -9.765], [-1.509, 4.453, -9.74], [-7.7, -0.895, -7.895], [-3.072, 1.768, -7.878], [-10.769, -0.895, -7.874], [-4.612, -0.891, -7.869], [-9.232, 1.784, -7.867], [-6.156, 1.776, -7.872], [-1.537, 4.446, -7.849], [-6.158, -0.002, -7.255], [-9.226, 0.003, -7.251], [-7.692, 2.665, -7.247], [-4.619, 2.66, -7.247], [-1.539, 2.662, -7.241], [-3.08, -0.003, -7.233], [-10.764, -2.666, -7.231], [-9.231, 0.0, -5.349], [-6.157, -0.002, -5.35], [-7.692, 2.667, -5.345], [-3.079, -0.001, -5.338], [-4.614, 2.662, -5.346], [0.0, 0.001, -5.336], [-1.539, 2.662, -5.344], [0.002, 1.778, -4.721], [-7.693, -0.888, -4.724], [-9.228, 1.776, -4.723], [-4.619, -0.89, -4.724], [-6.155, 1.775, -4.726], [-1.539, 4.44, -4.721], [-3.078, 1.775, -4.721], [0.0, 1.776, -2.831], [-7.692, -0.888, -2.831], [-9.23, 1.776, -2.831], [-4.615, -0.888, -2.831], [-6.153, 1.776, -2.831], [-1.538, 4.441, -2.831], [-3.077, 1.776, -2.831], [-1.538, 0.888, -2.204], [-9.23, -1.776, -2.204], [0.0, 3.553, -2.204], [-6.153, 3.553, -2.204], [-7.692, 0.888, -2.204], [-3.077, 3.553, -2.204], [-4.615, 0.888, -2.204], [-1.538, 0.888, -0.317], [-9.23, -1.776, -0.317], [0.0, 3.553, -0.317], [-6.153, 3.553, -0.317], [-7.692, 0.888, -0.317], [-3.077, 3.553, -0.317], [-4.615, 0.888, -0.317], [-9.23, 0.0, 0.314], [-6.153, 0.0, 0.314], [-7.692, 2.664, 0.314], [-3.077, 0.0, 0.314], [-4.615, 2.664, 0.314], [0.0, 0.0, 0.314], [-1.538, 2.664, 0.314], [-9.23, 0.0, 2.206], [-6.153, 0.0, 2.206], [-7.692, 2.664, 2.206], [-3.077, 0.0, 2.206], [-4.615, 2.664, 2.206], [0.0, 0.0, 2.206], [-1.538, 2.664, 2.206], [-1.538, 0.888, 2.831], [-9.23, -1.776, 2.831], [0.0, 3.553, 2.831], [-6.153, 3.553, 2.831], [-7.692, 0.888, 2.831], [-3.077, 3.553, 2.831], [-4.615, 0.888, 2.831], [-1.539, 0.888, 4.723], [-9.229, -1.777, 4.722], [0.001, 3.552, 4.726], [-6.152, 3.552, 4.724], [-7.691, 0.889, 4.725], [-3.075, 3.553, 4.725], [-4.615, 0.888, 4.724], [0.0, 1.774, 5.345], [-7.69, -0.89, 5.346], [-9.229, 1.778, 5.348], [-4.614, -0.888, 5.347], [-6.154, 1.777, 5.348], [-1.537, 4.442, 5.348], [-3.077, 1.775, 5.347], [-6.156, 1.781, 7.244], [-10.769, -0.889, 7.24], [-7.692, -0.887, 7.242], [-3.078, 1.777, 7.242], [-4.614, -0.884, 7.244], [-1.538, 4.448, 7.246], [-9.23, 1.784, 7.246], [-9.23, 0.006, 7.855], [-1.54, 2.67, 7.855], [-6.153, 0.004, 7.862], [-4.616, 2.669, 7.862], [-3.077, 0.003, 7.872], [-7.692, 2.668, 7.872], [-10.768, 2.667, 7.871], [-9.232, 0.01, 9.75], [-1.539, 2.673, 9.751], [-6.157, 0.004, 9.764], [-4.615, 2.668, 9.767], [-3.081, 0.002, 9.793], [-7.691, 2.667, 9.795], [-10.77, 2.667, 9.798], [-10.768, -0.86, 10.406], [-7.699, -0.868, 10.418], [-3.071, 1.793, 10.419], [-4.626, -0.891, 10.432], [-9.229, 1.764, 10.436], [-6.146, 1.772, 10.434], [-1.542, 4.428, 10.436], [-10.738, -2.564, 12.356], [-8.044, 2.777, 12.421], [-2.661, 0.11, 12.434], [-5.35, 2.755, 12.516], [-5.357, 0.081, 12.531], [-2.669, 2.712, 12.586], [-8.044, 0.04, 12.596], [-10.74, 0.025, 12.603], [-9.395, 1.485, 13.786], [-1.315, 4.147, 13.788], [-6.696, 1.461, 13.83], [-4.012, 4.119, 13.838], [-9.403, -1.293, 13.847], [-1.305, 1.376, 13.846], [-4.0, 1.413, 13.861], [-6.708, -1.259, 13.864], [-10.738, 0.116, 15.141], [-8.065, 0.115, 15.15], [-2.64, 2.778, 15.149], [-5.367, 0.108, 15.162], [-5.34, 2.771, 15.164], [-2.656, 0.099, 15.164], [-8.052, 2.762, 15.167], [-10.739, -2.572, 15.169], [-3.993, 1.436, 16.484], [-6.699, 1.441, 16.491], [-9.399, 1.439, 16.503], [-1.316, 4.104, 16.503], [-4.002, 4.105, 16.489], [-6.707, -1.23, 16.484], [-9.402, -1.23, 16.487], [-1.311, 1.434, 16.488], [-5.345, 2.771, 17.813], [-8.048, 2.771, 17.82], [-10.744, -2.558, 17.833], [-2.661, 0.107, 17.831], [-5.349, 0.107, 17.812], [-8.049, 0.106, 17.805], [-10.744, 0.105, 17.814], [-2.659, 2.77, 17.818], [-4.01, 1.439, 19.142], [-6.695, 1.438, 19.125], [-9.393, 1.434, 19.141], [-1.32, 4.1, 19.156], [-4.005, 4.102, 19.142], [-6.692, -1.227, 19.122], [-9.391, -1.224, 19.132], [-1.324, 1.441, 19.149], [-5.362, 2.773, 20.475], [-8.034, 2.776, 20.464], [-10.733, -2.549, 20.479], [-2.673, 0.111, 20.495], [-5.362, 0.104, 20.474], [-8.031, 0.099, 20.456], [-10.735, 0.097, 20.475], [-2.674, 2.768, 20.494]]}, "structure_relaxed_in_r2scan": {"lattice_angstrom": [[0.0, 5.329, 0.0], [-10.768, -2.664, 0.0], [1.437, 0.596, 36.726]], "species": ["Be", "Be", "Be", "Be", "Be", "Be", "Be", "Be", "Cu", "Cu", "Cu", "Cu", "Cu", "Cu", "Cu", "Cu", "Si", "Be", "Be", "Be", "Be", "Be", "Be", "Be", "C", "C", "C", "C", "C", "C", "C", "Si", "Si", "Si", "Si", "Si", "Si", "Si", "C", "C", "C", "C", "C", "C", "C", "Si", "Si", "Si", "Si", "Si", "Si", "Si", "C", "C", "C", "C", "C", "C", "C", "Si", "Si", "Si", "Si", "Si", "Si", "Si", "C", "C", "C", "C", "C", "C", "C", "Si", "Si", "Si", "Si", "Si", "Si", "Si", "C", "C", "C", "C", "C", "C", "C", "Si", "Si", "Si", "Si", "Si", "Si", "Si", "C", "C", "C", "C", "C", "C", "C", "Si", "Si", "Si", "Si", "Si", "Si", "Si", "C", "C", "C", "C", "C", "C", "C", "Si", "Si", "Si", "Si", "Si", "Si", "Si", "C", "C", "C", "C", "C", "C", "C", "Si", "Si", "Si", "Si", "Si", "Si", "Si", "C", "C", "C", "C", "C", "C", "C", "Si", "Si", "Si", "Si", "Si", "Si", "Si", "Cu", "Cu", "Cu", "Cu", "Cu", "Cu", "Cu", "Cu", "Be", "Be", "Be", "Be", "Be", "Be", "Be", "Be", "Cu", "Cu", "Cu", "Cu", "Cu", "Cu", "Cu", "Cu", "Be", "Be", "Be", "Be", "Be", "Be", "Be", "Be", "Cu", "Cu", "Cu", "Cu", "Cu", "Cu", "Cu", "Cu", "Be", "Be", "Be", "Be", "Be", "Be", "Be", "Be", "Cu", "Cu", "Cu", "Cu", "Cu", "Cu", "Cu", "Cu"], "cartesian_positions_angstrom": [[-0.028, 3.496, -14.933], [-2.741, 3.504, -14.939], [-8.137, 0.838, -14.892], [-5.495, 3.503, -14.875], [-10.786, -1.825, -14.868], [-5.473, 0.84, -14.837], [-8.157, -1.829, -14.851], [-2.746, 0.837, -14.856], [-1.32, 4.822, -13.538], [-9.475, 2.126, -13.532], [-4.145, -0.501, -13.548], [-4.13, 2.187, -13.537], [-6.827, 2.169, -13.529], [-9.48, -0.457, -13.518], [-6.844, -0.487, -13.53], [-1.328, 2.18, -13.525], [-2.809, 3.524, -12.169], [-8.004, 0.854, -12.078], [-5.729, 3.512, -12.088], [-0.032, 3.514, -12.078], [-8.374, -1.853, -12.053], [-2.379, 0.812, -12.027], [-5.2, 0.836, -12.048], [-10.733, -1.914, -11.854], [-9.263, -1.778, -10.464], [-1.514, 0.88, -10.442], [-6.143, 3.563, -10.386], [-4.627, 0.896, -10.387], [-7.707, 0.911, -10.37], [-10.77, 0.911, -10.346], [-3.044, 3.565, -10.326], [-7.686, -0.855, -9.798], [-9.233, 1.778, -9.766], [-6.168, 1.795, -9.773], [-3.086, 1.772, -9.764], [-4.628, -0.866, -9.764], [0.003, 1.831, -9.747], [-1.505, 4.451, -9.724], [-7.7, -0.894, -7.889], [-3.069, 1.77, -7.874], [-10.768, -0.893, -7.867], [-4.611, -0.89, -7.866], [-9.23, 1.785, -7.863], [-6.156, 1.777, -7.868], [-1.535, 4.449, -7.844], [-6.157, -0.0, -7.252], [-9.225, 0.004, -7.247], [-7.691, 2.666, -7.244], [-4.618, 2.662, -7.247], [-1.537, 2.665, -7.237], [-3.079, -0.002, -7.233], [-10.761, -2.665, -7.228], [-9.23, 0.0, -5.347], [-6.156, -0.003, -5.348], [-7.691, 2.666, -5.343], [-3.078, 0.002, -5.339], [-4.612, 2.663, -5.346], [0.002, 0.001, -5.336], [-1.537, 2.664, -5.342], [0.002, 1.777, -4.721], [-7.692, -0.889, -4.724], [-9.227, 1.777, -4.722], [-4.617, -0.889, -4.724], [-6.153, 1.775, -4.726], [-1.539, 4.442, -4.721], [-3.077, 1.777, -4.721], [0.0, 1.776, -2.831], [-7.692, -0.888, -2.831], [-9.23, 1.776, -2.831], [-4.615, -0.888, -2.831], [-6.153, 1.776, -2.831], [-1.538, 4.441, -2.831], [-3.077, 1.776, -2.831], [-1.538, 0.888, -2.204], [-9.23, -1.776, -2.204], [0.0, 3.553, -2.204], [-6.153, 3.553, -2.204], [-7.692, 0.888, -2.204], [-3.077, 3.553, -2.204], [-4.615, 0.888, -2.204], [-1.538, 0.888, -0.317], [-9.23, -1.776, -0.317], [0.0, 3.553, -0.317], [-6.153, 3.553, -0.317], [-7.692, 0.888, -0.317], [-3.077, 3.553, -0.317], [-4.615, 0.888, -0.317], [-9.23, 0.0, 0.314], [-6.153, 0.0, 0.314], [-7.692, 2.664, 0.314], [-3.077, 0.0, 0.314], [-4.615, 2.664, 0.314], [0.0, 0.0, 0.314], [-1.538, 2.664, 0.314], [-9.23, 0.0, 2.206], [-6.153, 0.0, 2.206], [-7.692, 2.664, 2.206], [-3.077, 0.0, 2.206], [-4.615, 2.664, 2.206], [0.0, 0.0, 2.206], [-1.538, 2.664, 2.206], [-1.538, 0.888, 2.831], [-9.23, -1.776, 2.831], [0.0, 3.553, 2.831], [-6.153, 3.553, 2.831], [-7.692, 0.888, 2.831], [-3.077, 3.553, 2.831], [-4.615, 0.888, 2.831], [-1.539, 0.892, 4.72], [-9.23, -1.773, 4.72], [-0.001, 3.556, 4.723], [-6.153, 3.557, 4.72], [-7.693, 0.892, 4.722], [-3.076, 3.556, 4.723], [-4.616, 0.892, 4.721], [-0.001, 1.778, 5.342], [-7.692, -0.885, 5.341], [-9.231, 1.782, 5.344], [-4.615, -0.883, 5.343], [-6.154, 1.782, 5.343], [-1.539, 4.446, 5.345], [-3.078, 1.779, 5.343], [-6.154, 1.786, 7.233], [-10.769, -0.883, 7.233], [-7.693, -0.881, 7.23], [-3.076, 1.783, 7.233], [-4.616, -0.879, 7.234], [-1.54, 4.45, 7.238], [-9.232, 1.787, 7.236], [-9.231, 0.011, 7.855], [-1.538, 2.674, 7.857], [-6.156, 0.011, 7.857], [-4.615, 2.674, 7.858], [-3.079, 0.009, 7.863], [-7.692, 2.674, 7.861], [-10.77, 2.672, 7.865], [-9.237, 0.02, 9.742], [-1.536, 2.683, 9.746], [-6.168, 0.02, 9.748], [-4.608, 2.683, 9.753], [-3.09, 0.017, 9.771], [-7.687, 2.683, 9.767], [-10.772, 2.682, 9.781], [-10.769, -0.849, 10.407], [-7.705, -0.855, 10.412], [-3.072, 1.807, 10.413], [-4.64, -0.87, 10.421], [-9.224, 1.783, 10.425], [-6.142, 1.793, 10.42], [-1.552, 4.447, 10.428], [-10.73, -2.568, 12.4], [-8.06, 2.757, 12.439], [-2.645, 0.086, 12.452], [-5.369, 2.736, 12.504], [-5.341, 0.055, 12.524], [-2.663, 2.694, 12.568], [-8.038, 0.019, 12.577], [-10.733, 0.009, 12.596], [-9.389, 1.45, 13.806], [-1.314, 4.113, 13.807], [-6.69, 1.436, 13.832], [-4.011, 4.092, 13.845], [-9.399, -1.286, 13.884], [-1.306, 1.381, 13.877], [-3.997, 1.411, 13.856], [-6.71, -1.263, 13.875], [-10.738, 0.106, 15.155], [-8.056, 0.103, 15.142], [-2.646, 2.765, 15.152], [-5.361, 0.098, 15.14], [-5.339, 2.758, 15.146], [-2.665, 0.089, 15.14], [-8.04, 2.748, 15.147], [-10.739, -2.583, 15.151], [-3.997, 1.422, 16.502], [-6.693, 1.43, 16.508], [-9.396, 1.438, 16.515], [-1.319, 4.105, 16.516], [-4.004, 4.104, 16.504], [-6.704, -1.235, 16.502], [-9.391, -1.244, 16.506], [-1.314, 1.42, 16.507], [-5.341, 2.766, 17.829], [-8.046, 2.759, 17.833], [-10.743, -2.567, 17.845], [-2.66, 0.098, 17.843], [-5.351, 0.1, 17.827], [-8.051, 0.102, 17.823], [-10.742, 0.096, 17.834], [-2.656, 2.763, 17.839], [-4.012, 1.427, 19.167], [-6.697, 1.426, 19.14], [-9.394, 1.429, 19.173], [-1.318, 4.097, 19.196], [-4.008, 4.102, 19.171], [-6.696, -1.229, 19.146], [-9.379, -1.233, 19.17], [-1.322, 1.432, 19.191], [-5.363, 2.763, 20.531], [-8.024, 2.763, 20.523], [-10.726, -2.556, 20.547], [-2.68, 0.104, 20.558], [-5.368, 0.101, 20.533], [-8.03, 0.098, 20.528], [-10.73, 0.09, 20.55], [-2.679, 2.762, 20.558]]}}, {"contact_face": "(110)", "contact_strains_percent": [1.7, -0.3], "area_angstrom2": 41.0, "formula": "C45Be28Cu26Si45", "electron_barrier_eV": 1.46, "hole_barrier_eV": 1.45, "interface_energy_J_per_m2": 1.99, "rough_electron_barrier_at_the_opposite_face_eV": 1.8, "k_mesh": [6, 4, 1], "largest_force_eV_per_angstrom": 0.095, "relaxation_settled": true, "thickest_mixed_layer_angstrom": 0.0, "contact_atoms": 54, "contact_atoms_over_3.6_angstrom_from_the_semiconductors": 39, "structure_from_the_learned_potential": {"lattice_angstrom": [[0.0, 5.329, 0.0], [-7.692, -2.664, 0.0], [0.841, -1.573, 36.047]], "species": ["Be", "Be", "Cu", "Cu", "Be", "Be", "Cu", "Cu", "Cu", "Cu", "Be", "Be", "Be", "Be", "C", "C", "C", "C", "C", "Si", "Si", "Si", "Si", "Si", "C", "C", "C", "C", "C", "Si", "Si", "Si", "Si", "Si", "C", "C", "C", "C", "C", "Si", "Si", "Si", "Si", "Si", "C", "C", "C", "C", "C", "Si", "Si", "Si", "Si", "Si", "C", "C", "C", "C", "C", "Si", "Si", "Si", "Si", "Si", "C", "C", "C", "C", "C", "Si", "Si", "Si", "Si", "Si", "C", "C", "C", "C", "C", "Si", "Si", "Si", "Si", "Si", "C", "C", "C", "C", "C", "Si", "Si", "Si", "Si", "Si", "C", "C", "C", "C", "C", "Si", "Si", "Si", "Si", "Si", "Cu", "Cu", "Cu", "Cu", "Be", "Be", "Be", "Be", "Be", "Be", "Be", "Be", "Cu", "Cu", "Cu", "Cu", "Cu", "Be", "Cu", "Be", "Cu", "Be", "Cu", "Be", "Cu", "Be", "Cu", "Be", "Cu", "Be", "Cu", "Be", "Cu", "Be", "Cu", "Be", "Cu", "Be", "Cu", "Be"], "cartesian_positions_angstrom": [[-3.498, 3.046, -14.114], [-7.265, 0.381, -14.112], [-1.538, 4.45, -13.932], [-1.538, 1.881, -13.885], [-7.342, -2.146, -13.916], [-3.424, 0.517, -13.915], [-5.303, -0.809, -13.87], [-5.462, 1.856, -13.869], [-3.383, -1.192, -12.264], [-7.39, 1.48, -12.264], [-1.551, 0.52, -12.145], [-4.826, 0.711, -12.074], [-5.947, -1.946, -12.076], [-1.538, 2.776, -11.454], [-1.54, 0.954, -10.439], [-3.01, 3.537, -10.38], [-0.067, 3.536, -10.381], [-4.629, 0.86, -10.37], [-6.141, -1.803, -10.371], [-4.601, -0.914, -9.79], [-6.169, 1.751, -9.791], [-7.652, -0.905, -9.771], [-3.119, 1.759, -9.77], [-1.539, 4.503, -9.73], [-6.162, 1.764, -7.876], [-7.692, -0.89, -7.874], [-4.608, -0.899, -7.876], [-3.081, 1.774, -7.874], [-1.539, 4.463, -7.852], [-1.54, 2.666, -7.248], [-6.149, -0.006, -7.246], [-4.623, 2.659, -7.246], [-3.086, 0.001, -7.232], [-7.684, -2.663, -7.232], [-6.154, -0.002, -5.344], [-3.08, 0.001, -5.338], [-4.617, 2.662, -5.345], [0.0, 0.001, -5.338], [-1.54, 2.666, -5.348], [-0.0, 1.777, -4.723], [-4.617, -0.891, -4.722], [-6.153, 1.774, -4.722], [-1.539, 4.442, -4.723], [-3.078, 1.777, -4.723], [0.0, 1.776, -2.831], [-4.615, -0.888, -2.831], [-6.153, 1.776, -2.831], [-1.538, 4.441, -2.831], [-3.077, 1.776, -2.831], [-1.538, 0.888, -2.204], [-6.153, -1.776, -2.204], [0.0, 3.553, -2.204], [-3.077, 3.553, -2.204], [-4.615, 0.888, -2.204], [-1.538, 0.888, -0.317], [-6.153, -1.776, -0.317], [0.0, 3.553, -0.317], [-3.077, 3.553, -0.317], [-4.615, 0.888, -0.317], [-6.153, 0.0, 0.314], [-3.077, 0.0, 0.314], [-4.615, 2.664, 0.314], [0.0, 0.0, 0.314], [-1.538, 2.664, 0.314], [-6.153, 0.0, 2.206], [-3.077, 0.0, 2.206], [-4.615, 2.664, 2.206], [0.0, 0.0, 2.206], [-1.538, 2.664, 2.206], [-1.538, 0.888, 2.831], [-6.153, -1.776, 2.831], [0.0, 3.553, 2.831], [-3.077, 3.553, 2.831], [-4.615, 0.888, 2.831], [-1.538, 0.888, 4.721], [-6.153, -1.776, 4.72], [-0.0, 3.553, 4.72], [-3.077, 3.554, 4.72], [-4.614, 0.889, 4.72], [-0.0, 1.777, 5.348], [-4.615, -0.887, 5.347], [-6.154, 1.776, 5.347], [-1.539, 4.441, 5.349], [-3.076, 1.777, 5.348], [-6.155, 1.778, 7.238], [-3.075, 1.777, 7.239], [-1.54, 4.441, 7.24], [-4.616, -0.886, 7.238], [-7.691, -0.888, 7.241], [-4.615, 2.666, 7.86], [-6.154, 0.002, 7.866], [-3.078, 0.001, 7.866], [-7.694, 2.665, 7.868], [-1.537, 2.666, 7.87], [-4.616, 2.663, 9.751], [-3.082, 0.002, 9.768], [-7.694, 2.664, 9.77], [-6.152, 0.002, 9.77], [-1.539, 2.665, 9.774], [-6.148, 1.784, 10.4], [-3.085, 1.782, 10.406], [-1.544, 4.441, 10.425], [-7.686, -0.89, 10.43], [-4.615, -0.897, 10.435], [-6.501, 0.257, 12.48], [-2.578, 0.244, 12.508], [-2.651, 2.851, 12.633], [-6.445, 2.841, 12.648], [-4.533, 1.567, 12.718], [-0.763, 4.235, 12.753], [-0.625, 1.574, 12.76], [-4.556, -1.081, 12.761], [-6.454, -1.058, 14.43], [-2.631, 4.259, 14.445], [-6.478, 1.513, 14.483], [-2.606, 1.525, 14.478], [-4.534, 0.249, 14.58], [-0.654, 0.237, 14.579], [-4.55, 2.892, 14.576], [-0.74, 2.901, 14.58], [-6.459, 2.906, 16.392], [-4.547, 1.559, 16.463], [-2.609, 0.233, 16.396], [-0.695, 4.224, 16.452], [-6.472, 0.222, 16.396], [-4.54, -1.092, 16.451], [-2.635, 2.896, 16.395], [-0.701, 1.57, 16.463], [-0.7, 0.221, 18.32], [-6.458, 1.559, 18.262], [-4.54, 0.229, 18.333], [-2.627, 4.222, 18.268], [-0.697, 2.906, 18.335], [-6.475, -1.098, 18.3], [-4.549, 2.898, 18.328], [-2.616, 1.567, 18.296], [-2.631, 0.201, 20.164], [-0.699, 4.255, 20.262], [-6.474, 0.257, 20.179], [-4.555, -1.089, 20.244], [-2.614, 2.92, 20.177], [-0.698, 1.554, 20.201], [-6.46, 2.866, 20.161], [-4.534, 1.578, 20.241]]}, "structure_relaxed_in_r2scan": {"lattice_angstrom": [[0.0, 5.329, 0.0], [-7.692, -2.664, 0.0], [0.864, -1.534, 36.104]], "species": ["Be", "Be", "Cu", "Cu", "Be", "Be", "Cu", "Cu", "Cu", "Cu", "Be", "Be", "Be", "Be", "C", "C", "C", "C", "C", "Si", "Si", "Si", "Si", "Si", "C", "C", "C", "C", "C", "Si", "Si", "Si", "Si", "Si", "C", "C", "C", "C", "C", "Si", "Si", "Si", "Si", "Si", "C", "C", "C", "C", "C", "Si", "Si", "Si", "Si", "Si", "C", "C", "C", "C", "C", "Si", "Si", "Si", "Si", "Si", "C", "C", "C", "C", "C", "Si", "Si", "Si", "Si", "Si", "C", "C", "C", "C", "C", "Si", "Si", "Si", "Si", "Si", "C", "C", "C", "C", "C", "Si", "Si", "Si", "Si", "Si", "C", "C", "C", "C", "C", "Si", "Si", "Si", "Si", "Si", "Cu", "Cu", "Cu", "Cu", "Be", "Be", "Be", "Be", "Be", "Be", "Be", "Be", "Cu", "Cu", "Cu", "Cu", "Cu", "Be", "Cu", "Be", "Cu", "Be", "Cu", "Be", "Cu", "Be", "Cu", "Be", "Cu", "Be", "Cu", "Be", "Cu", "Be", "Cu", "Be", "Cu", "Be", "Cu", "Be"], "cartesian_positions_angstrom": [[-3.505, 3.016, -14.14], [-7.265, 0.354, -14.139], [-1.54, 4.435, -13.954], [-1.537, 1.863, -13.906], [-7.349, -2.174, -13.94], [-3.419, 0.493, -13.93], [-5.297, -0.837, -13.88], [-5.473, 1.831, -13.888], [-3.374, -1.227, -12.274], [-7.391, 1.438, -12.276], [-1.561, 0.497, -12.13], [-4.828, 0.701, -12.066], [-5.937, -1.962, -12.066], [-1.536, 2.771, -11.342], [-1.539, 0.969, -10.445], [-3.009, 3.55, -10.374], [-0.066, 3.55, -10.374], [-4.635, 0.874, -10.371], [-6.133, -1.791, -10.371], [-4.598, -0.902, -9.781], [-6.171, 1.763, -9.78], [-7.637, -0.896, -9.758], [-3.132, 1.768, -9.758], [-1.538, 4.52, -9.72], [-6.163, 1.774, -7.872], [-7.688, -0.884, -7.872], [-4.604, -0.89, -7.873], [-3.08, 1.78, -7.872], [-1.538, 4.473, -7.852], [-1.538, 2.673, -7.251], [-6.147, 0.003, -7.244], [-4.621, 2.667, -7.243], [-3.085, 0.009, -7.227], [-7.683, -2.655, -7.227], [-6.152, 0.0, -5.346], [-3.078, 0.004, -5.337], [-4.616, 2.666, -5.346], [0.002, 0.005, -5.337], [-1.538, 2.67, -5.352], [0.0, 1.781, -4.721], [-4.616, -0.887, -4.72], [-6.152, 1.777, -4.72], [-1.538, 4.444, -4.72], [-3.077, 1.781, -4.721], [0.0, 1.776, -2.831], [-4.615, -0.888, -2.831], [-6.153, 1.776, -2.831], [-1.538, 4.441, -2.831], [-3.077, 1.776, -2.831], [-1.538, 0.888, -2.204], [-6.153, -1.776, -2.204], [0.0, 3.553, -2.204], [-3.077, 3.553, -2.204], [-4.615, 0.888, -2.204], [-1.538, 0.888, -0.317], [-6.153, -1.776, -0.317], [0.0, 3.553, -0.317], [-3.077, 3.553, -0.317], [-4.615, 0.888, -0.317], [-6.153, 0.0, 0.314], [-3.077, 0.0, 0.314], [-4.615, 2.664, 0.314], [0.0, 0.0, 0.314], [-1.538, 2.664, 0.314], [-6.153, 0.0, 2.206], [-3.077, 0.0, 2.206], [-4.615, 2.664, 2.206], [0.0, 0.0, 2.206], [-1.538, 2.664, 2.206], [-1.538, 0.888, 2.831], [-6.153, -1.776, 2.831], [0.0, 3.553, 2.831], [-3.077, 3.553, 2.831], [-4.615, 0.888, 2.831], [-1.539, 0.886, 4.72], [-6.153, -1.779, 4.721], [-0.0, 3.55, 4.72], [-3.077, 3.55, 4.721], [-4.616, 0.886, 4.72], [-0.0, 1.773, 5.345], [-4.615, -0.891, 5.345], [-6.154, 1.773, 5.344], [-1.539, 4.438, 5.344], [-3.077, 1.773, 5.345], [-6.155, 1.769, 7.233], [-3.078, 1.77, 7.233], [-1.539, 4.434, 7.235], [-4.615, -0.895, 7.236], [-7.692, -0.894, 7.235], [-4.616, 2.656, 7.861], [-6.154, -0.006, 7.863], [-3.076, -0.006, 7.863], [-7.692, 2.658, 7.863], [-1.54, 2.658, 7.864], [-4.615, 2.653, 9.757], [-3.078, -0.009, 9.76], [-7.692, 2.658, 9.76], [-6.15, -0.01, 9.76], [-1.538, 2.657, 9.762], [-6.153, 1.772, 10.402], [-3.078, 1.771, 10.406], [-1.538, 4.432, 10.428], [-7.69, -0.896, 10.429], [-4.613, -0.901, 10.444], [-6.505, 0.284, 12.495], [-2.58, 0.273, 12.525], [-2.66, 2.854, 12.629], [-6.439, 2.845, 12.648], [-4.537, 1.551, 12.692], [-0.783, 4.249, 12.714], [-0.61, 1.586, 12.73], [-4.556, -1.051, 12.739], [-6.45, -1.046, 14.454], [-2.64, 4.274, 14.458], [-6.482, 1.516, 14.512], [-2.6, 1.53, 14.506], [-4.529, 0.256, 14.575], [-0.653, 0.236, 14.546], [-4.556, 2.892, 14.547], [-0.749, 2.91, 14.546], [-6.464, 2.912, 16.403], [-4.544, 1.566, 16.455], [-2.608, 0.239, 16.429], [-0.694, 4.229, 16.433], [-6.467, 0.232, 16.434], [-4.544, -1.09, 16.435], [-2.631, 2.91, 16.398], [-0.702, 1.575, 16.44], [-0.702, 0.234, 18.307], [-6.458, 1.57, 18.304], [-4.533, 0.236, 18.341], [-2.616, 4.223, 18.3], [-0.688, 2.909, 18.332], [-6.472, -1.089, 18.326], [-4.548, 2.906, 18.322], [-2.618, 1.586, 18.331], [-2.625, 0.2, 20.195], [-0.688, 4.258, 20.269], [-6.455, 0.269, 20.22], [-4.555, -1.087, 20.275], [-2.605, 2.938, 20.227], [-0.695, 1.575, 20.223], [-6.465, 2.871, 20.194], [-4.518, 1.594, 20.263]]}}, {"contact_face": "(210)", "contact_strains_percent": [2.9, -0.3], "area_angstrom2": 32.8, "formula": "C36Be20Cu20Si36", "electron_barrier_eV": 1.25, "hole_barrier_eV": 1.65, "interface_energy_J_per_m2": 2.3, "rough_electron_barrier_at_the_opposite_face_eV": 1.6, "k_mesh": [6, 4, 1], "largest_force_eV_per_angstrom": 0.056, "relaxation_settled": true, "thickest_mixed_layer_angstrom": 0.0, "contact_atoms": 40, "contact_atoms_over_3.6_angstrom_from_the_semiconductors": 25, "structure_from_the_learned_potential": {"lattice_angstrom": [[0.0, 5.329, 0.0], [-6.153, 0.0, 0.0], [-2.141, -1.899, 34.832]], "species": ["Cu", "Cu", "Be", "Be", "Cu", "Cu", "Be", "Be", "Cu", "Cu", "Be", "Be", "C", "C", "C", "C", "Si", "Si", "Si", "Si", "C", "C", "C", "C", "Si", "Si", "Si", "Si", "C", "C", "C", "C", "Si", "Si", "Si", "Si", "C", "C", "C", "C", "Si", "Si", "Si", "Si", "C", "C", "C", "C", "Si", "Si", "Si", "Si", "C", "C", "C", "C", "Si", "Si", "Si", "Si", "C", "C", "C", "C", "Si", "Si", "Si", "Si", "C", "C", "C", "C", "Si", "Si", "Si", "Si", "C", "C", "C", "C", "Si", "Si", "Si", "Si", "Cu", "Cu", "Be", "Be", "Cu", "Cu", "Be", "Be", "Cu", "Cu", "Be", "Be", "Cu", "Cu", "Be", "Be", "Cu", "Cu", "Be", "Be", "Cu", "Cu", "Be", "Be", "Cu", "Cu", "Be", "Be"], "cartesian_positions_angstrom": [[-4.447, 2.169, -14.37], [-4.454, 4.778, -14.338], [-0.258, 3.449, -14.008], [-0.178, 0.814, -13.935], [-2.083, 2.15, -13.476], [-2.059, 4.804, -13.466], [-3.903, 0.804, -12.395], [-3.555, 3.521, -12.292], [-5.78, 4.712, -12.237], [-5.677, 2.205, -12.225], [-1.482, 0.83, -11.901], [-1.503, 3.389, -11.678], [-4.605, 0.907, -10.514], [-3.032, 3.54, -10.455], [-0.056, 3.55, -10.418], [-1.538, 0.891, -10.223], [-4.602, 4.447, -9.866], [-3.085, 1.78, -9.778], [-6.143, 1.763, -9.746], [-1.562, 4.478, -9.673], [-4.616, 4.444, -7.93], [-3.095, 1.782, -7.871], [-6.134, 1.781, -7.859], [-1.545, 4.425, -7.82], [-6.143, -0.002, -7.243], [-4.612, 2.678, -7.24], [-3.094, 0.005, -7.242], [-1.542, 2.646, -7.229], [-3.084, 5.33, -5.346], [-4.615, 2.674, -5.343], [0.004, -0.001, -5.347], [-1.54, 2.657, -5.339], [-4.616, 4.443, -4.715], [0.002, 1.776, -4.721], [-1.54, 4.439, -4.725], [-3.08, 1.776, -4.719], [-4.615, 4.441, -2.831], [0.0, 1.776, -2.831], [-1.538, 4.441, -2.831], [-3.077, 1.776, -2.831], [0.0, 3.553, -2.204], [-1.538, 0.888, -2.204], [-3.077, 3.553, -2.204], [-4.615, 0.888, -2.204], [0.0, 3.553, -0.317], [-1.538, 0.888, -0.317], [-3.077, 3.553, -0.317], [-4.615, 0.888, -0.317], [-3.077, 5.329, 0.314], [-4.615, 2.664, 0.314], [0.0, 0.0, 0.314], [-1.538, 2.664, 0.314], [-3.077, 5.329, 2.206], [-4.615, 2.664, 2.206], [0.0, 0.0, 2.206], [-1.538, 2.664, 2.206], [0.0, 3.553, 2.831], [-1.538, 0.888, 2.831], [-3.077, 3.553, 2.831], [-4.615, 0.888, 2.831], [0.002, 3.555, 4.724], [-1.538, 0.89, 4.721], [-3.077, 3.552, 4.721], [-4.615, 0.888, 4.721], [-4.612, 4.442, 5.349], [0.001, 1.779, 5.346], [-1.54, 4.443, 5.344], [-3.078, 1.775, 5.344], [-3.08, 1.771, 7.235], [-1.542, 4.444, 7.237], [-6.154, 1.781, 7.241], [-4.606, 4.44, 7.249], [-6.153, 5.327, 7.845], [-1.552, 2.668, 7.856], [-4.607, 2.661, 7.866], [-3.07, 5.336, 7.888], [-1.571, 2.668, 9.736], [-0.01, 5.323, 9.743], [-4.604, 2.652, 9.789], [-3.066, 0.008, 9.816], [-0.045, 1.78, 10.325], [-4.612, 4.439, 10.374], [-1.533, 4.418, 10.459], [-3.051, 1.784, 10.516], [-5.722, 0.205, 12.197], [-5.604, 2.94, 12.298], [-1.293, 1.626, 12.688], [-1.364, 4.217, 12.762], [-3.234, 0.278, 12.986], [-3.182, 2.834, 12.977], [-4.947, 4.286, 13.913], [-5.001, 1.528, 13.925], [-0.706, 0.24, 14.473], [-0.707, 2.917, 14.503], [-2.59, 4.241, 14.809], [-2.55, 1.561, 14.882], [-4.302, 0.249, 15.635], [-4.309, 2.898, 15.582], [-6.153, 1.564, 16.2], [-6.132, 4.25, 16.206], [-1.872, 0.228, 16.753], [-1.862, 2.917, 16.767], [-3.703, 1.589, 17.372], [-3.722, 4.217, 17.355], [-5.545, 0.243, 17.963], [-5.559, 2.904, 17.947], [-1.162, 1.568, 18.597], [-1.139, 4.24, 18.643], [-2.992, 0.221, 19.083], [-2.974, 2.92, 19.093], [-4.811, 1.59, 19.607], [-4.842, 4.223, 19.624]]}, "structure_relaxed_in_r2scan": {"lattice_angstrom": [[0.0, 5.329, 0.0], [-6.153, 0.0, 0.0], [-2.117, -1.865, 34.909]], "species": ["Cu", "Cu", "Be", "Be", "Cu", "Cu", "Be", "Be", "Cu", "Cu", "Be", "Be", "C", "C", "C", "C", "Si", "Si", "Si", "Si", "C", "C", "C", "C", "Si", "Si", "Si", "Si", "C", "C", "C", "C", "Si", "Si", "Si", "Si", "C", "C", "C", "C", "Si", "Si", "Si", "Si", "C", "C", "C", "C", "Si", "Si", "Si", "Si", "C", "C", "C", "C", "Si", "Si", "Si", "Si", "C", "C", "C", "C", "Si", "Si", "Si", "Si", "C", "C", "C", "C", "Si", "Si", "Si", "Si", "C", "C", "C", "C", "Si", "Si", "Si", "Si", "Cu", "Cu", "Be", "Be", "Cu", "Cu", "Be", "Be", "Cu", "Cu", "Be", "Be", "Cu", "Cu", "Be", "Be", "Cu", "Cu", "Be", "Be", "Cu", "Cu", "Be", "Be", "Cu", "Cu", "Be", "Be"], "cartesian_positions_angstrom": [[-4.486, 2.13, -14.399], [-4.493, 4.742, -14.351], [-0.292, 3.391, -14.037], [-0.223, 0.793, -13.965], [-2.125, 2.128, -13.484], [-2.073, 4.765, -13.478], [-3.9, 0.771, -12.413], [-3.588, 3.52, -12.286], [-5.814, 4.651, -12.278], [-5.681, 2.164, -12.24], [-1.486, 0.799, -11.916], [-1.539, 3.36, -11.665], [-4.591, 0.92, -10.503], [-3.029, 3.55, -10.461], [-0.049, 3.563, -10.42], [-1.528, 0.905, -10.239], [-4.596, 4.462, -9.868], [-3.075, 1.791, -9.772], [-6.132, 1.777, -9.748], [-1.554, 4.494, -9.68], [-4.609, 4.449, -7.928], [-3.086, 1.788, -7.869], [-6.129, 1.788, -7.86], [-1.54, 4.433, -7.828], [-6.137, 0.006, -7.246], [-4.605, 2.684, -7.24], [-3.087, 0.012, -7.243], [-1.535, 2.656, -7.231], [-3.08, 5.334, -5.347], [-4.612, 2.679, -5.343], [0.007, 0.004, -5.349], [-1.535, 2.663, -5.34], [-4.613, 4.446, -4.716], [0.005, 1.78, -4.72], [-1.536, 4.443, -4.725], [-3.077, 1.781, -4.72], [-4.615, 4.441, -2.831], [0.0, 1.776, -2.831], [-1.538, 4.441, -2.831], [-3.077, 1.776, -2.831], [0.0, 3.553, -2.204], [-1.538, 0.888, -2.204], [-3.077, 3.553, -2.204], [-4.615, 0.888, -2.204], [0.0, 3.553, -0.317], [-1.538, 0.888, -0.317], [-3.077, 3.553, -0.317], [-4.615, 0.888, -0.317], [-3.077, 5.329, 0.314], [-4.615, 2.664, 0.314], [0.0, 0.0, 0.314], [-1.538, 2.664, 0.314], [-3.077, 5.329, 2.206], [-4.615, 2.664, 2.206], [0.0, 0.0, 2.206], [-1.538, 2.664, 2.206], [0.0, 3.553, 2.831], [-1.538, 0.888, 2.831], [-3.077, 3.553, 2.831], [-4.615, 0.888, 2.831], [0.001, 3.557, 4.721], [-1.538, 0.891, 4.719], [-3.076, 3.551, 4.718], [-4.615, 0.887, 4.72], [-4.609, 4.441, 5.348], [0.002, 1.783, 5.343], [-1.542, 4.445, 5.342], [-3.078, 1.774, 5.345], [-3.078, 1.774, 7.235], [-1.545, 4.446, 7.229], [-6.15, 1.788, 7.232], [-4.604, 4.443, 7.244], [-6.155, 5.333, 7.831], [-1.548, 2.671, 7.856], [-4.605, 2.666, 7.871], [-3.068, 5.339, 7.893], [-1.556, 2.675, 9.732], [-0.011, 5.331, 9.703], [-4.595, 2.664, 9.796], [-3.059, 0.013, 9.824], [-0.036, 1.774, 10.342], [-4.625, 4.463, 10.378], [-1.51, 4.425, 10.457], [-3.041, 1.796, 10.501], [-5.701, 0.184, 12.233], [-5.623, 2.939, 12.299], [-1.276, 1.593, 12.701], [-1.393, 4.24, 12.754], [-3.253, 0.286, 13.061], [-3.184, 2.81, 13.046], [-4.961, 4.257, 13.929], [-5.041, 1.544, 13.969], [-0.699, 0.229, 14.483], [-0.713, 2.917, 14.495], [-2.568, 4.235, 14.861], [-2.513, 1.557, 14.976], [-4.298, 0.245, 15.639], [-4.29, 2.891, 15.596], [-6.157, 1.571, 16.227], [-6.144, 4.229, 16.236], [-1.863, 0.224, 16.8], [-1.858, 2.91, 16.816], [-3.716, 1.582, 17.392], [-3.716, 4.218, 17.38], [-5.547, 0.23, 18.002], [-5.552, 2.908, 18.0], [-1.168, 1.567, 18.64], [-1.155, 4.237, 18.698], [-3.03, 0.214, 19.132], [-3.01, 2.916, 19.142], [-4.831, 1.587, 19.673], [-4.867, 4.22, 19.703]]}}], "notes_on_the_results": {"notes": ["the search could add or remove atoms at the chemical potentials given, as if from a reservoir, and the interface energy includes what that gained; had the two crystals been their only source, with pure elements left over, the same cells would give 2.09 J/m², or less if those elements reacted in turn"]}, "run_times": ["structure search with the learned potential PET-MAD, 7 runs (112 to 207 atoms): 491 to 917 s each on 16 vCPUs (AMD EPYC, Intel Xeon).", "r²SCAN relaxation in our DFT code, 4 runs (112 to 206 atoms): 222 to 287 s each on 16 vCPUs (Intel Xeon).", "r²SCAN single point in our DFT code (140 atoms): 576 s on 16 vCPUs (Intel Xeon).", "r²SCAN single point in our DFT code, 3 runs (112 to 206 atoms): 89 to 333 s each on 16 vCPUs (Intel Xeon)."]}